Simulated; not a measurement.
{"formula": "MgHgS2", "space_group": "I-42d", "property": "band gap", "method": {"name": "HSE06, without phonons or spin–orbit coupling, but for the values that name the coupling", "program": "dft", "known_error": "In our tests on 150 semiconductors to which it gave 1 to 4 eV, HSE06 missed the measured gap by 0.3 eV on average, and was up to about 1 eV too narrow in ionic ones."}, "notes": ["The change that spin–orbit coupling makes to the gap is from HSE06 made self-consistent with it."], "values": {"band_gap_eV": 2.26, "gap_type": "direct", "valence_top_at": "Γ", "conduction_bottom_at": "Γ", "least_direct_gap_eV": 2.26, "band_gap_with_spin_orbit_eV": 2.25, "least_direct_gap_with_spin_orbit_eV": 2.25}, "structure": {"cell": {"a": 5.772, "c": 11.639}, "sites": [["Mg", "4a", 0, 0, 0], ["Hg", "4b", 0, 0, 0.5], ["S", "8d", 0.2316, 0.25, 0.125]], "relaxed_in": "r²SCAN", "starting_structure": "a calculated one from the Alexandria database"}, "ground_state": {"method": "r²SCAN", "program": "dft", "energy_above_hull_meV_per_atom": 36, "band_gap_eV": 1.7, "band_gap_with_spin_orbit_eV": 1.68, "magnetic_order": "none"}, "run_times": {"this_property": ["HSE06 single point with band energies (8 atoms, 75 k-points, bands at 3 k-points): 21 s on 16 vCPUs (AMD EPYC).", "HSE06 single point (8 atoms, 16 k-points): 7 s on 16 vCPUs (AMD EPYC).", "HSE06+SOC single point (8 atoms, 16 k-points): 24 s on 16 vCPUs (AMD EPYC).", "Together these used 14 vCPU-minutes."]}}